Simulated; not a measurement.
{"formula": "HfPtAl2", "space_group": "Cmcm", "property": "electric field gradients and quadrupole couplings", "method": {"name": "r²SCAN", "program": "dft", "known_error": "These runs use's own PAW data, which differ from the ground state's."}, "notes": ["The gradients are for atoms at rest. Vzz is the tensor's principal value of largest size. A coupling is the size of eQVzz/h, for the isotope's tabulated quadrupole moment Q (Stone, IAEA, INDC(NDS)-0833, 2021).", "Spin–orbit coupling is left out, which can move the gradients at and beside Hf and Pt. In our tests it moved some heavy elements' by next to nothing, and Bi's in Bi₂Se₃ by over half.", "We haven't compared a gradient at Pt with measurement, so the known error doesn't cover it."], "caution": "Some of these results are doubtful; see the notes after them.", "values": {"sites": {"Hf": {"Vzz_1e21_V_per_m2": -17.5, "asymmetry": 0.66, "isotope": "177Hf", "quadrupole_coupling_size_MHz": 1422, "highest_NQR_line_MHz": 291}, "Pt": {"Vzz_1e21_V_per_m2": 18.5, "asymmetry": 0.08, "Vzz_axis": "along c"}, "Al": {"Vzz_1e21_V_per_m2": 1.16, "asymmetry": 0.03, "isotope": "27Al", "quadrupole_coupling_size_MHz": 4.1, "highest_NQR_line_MHz": 1.23}}}, "structure": {"cell": {"a": 4.183, "b": 9.767, "c": 6.591}, "sites": [["Hf", "4c", 0, 0.0698, 0.25], ["Pt", "4c", 0, 0.7893, 0.25], ["Al", "8f", 0, 0.3672, 0.0498]], "relaxed_in": "r²SCAN", "starting_structure": "a calculated one from the Alexandria database"}, "ground_state": {"method": "r²SCAN", "program": "dft", "energy_above_hull_meV_per_atom": 49, "magnetic_order": "none"}, "notes_on_the_results": {"notes": ["By Löwdin's projections in the DFT code, Pt's d orbitals hold 8.96 electrons, and dxy + dx²−y² − (dxz + dyz)/2 − dz² is −0.01, with z along the axis of Vzz. These counts move charge from anions to cations, so they compare only between sites with like neighbours, and to about 0.03 electron. A positive imbalance makes Vzz more positive, but uneven p orbitals, which aren't counted, often outweigh it.", "The gradient at Pt is what is left of large parts that cancel.", "At Hf and Al, a coarser mesh of k-points may change the gradient by up to a quarter, or by 0.04 × 10²¹ V/m² where it is small."]}, "run_times": {"this_property": ["r²SCAN single point with electric field gradients (8 atoms, 3,240 k-points): 1.9 min on 4 vCPUs (Intel Xeon).", "r²SCAN single point with electric field gradients on a coarser k-mesh as a check (8 atoms, 1,350 k-points): 67 s on 4 vCPUs (Intel Xeon).", "r²SCAN single point (8 atoms, 750 k-points): 32 s on 4 vCPUs (AMD EPYC).", "Together these used 14 vCPU-minutes."]}}